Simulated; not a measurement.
{"formula": "Zr2Ni2AlBi", "space_group": "I-42d", "property": "infrared spectrum", "method": {"name": "r²SCAN, from the harmonic vibrations at Γ and the Born charges", "program": "dft", "known_error": "In our tests of r²SCAN on 200 measured infrared and Raman lines of 41 crystals, half of the frequencies were within 1.6% and nine in ten within 7%, soft ones worst, but no intensity was compared with a measurement."}, "notes": ["By symmetry, the optical modes are 2A1 + 4B1, seen in Raman spectra alone; 4B2 + 10E, seen in both Raman and infrared spectra; and 3A2, seen in neither.", "Only a few kinds of bond are examined in naming a mode's motion, so it may also stretch others.", "The lines are at their harmonic, transverse frequencies. Stability away from Γ wasn't calculated. Intensities are areas, averaged over directions and for a mole of the formula as it's written. A relative one has the largest as 100, and is null where symmetry forbids the line. Brackets give the direction of the field that is absorbed. Only the main shares of the kinetic energy are given.", "The values leave out spin–orbit coupling.", "The remaining notes are on the crystal's structure and ground state.", "In an intermetallic compound, boride, carbide or silicide of a transition metal, the gap in r²SCAN can be too wide as well as too narrow."], "caution": "Some of these results are doubtful; see the notes after them.", "values": {"infrared_active_lines": 14, "strongest_line_cm-1": 236, "its_intensity_km_per_mol": 466, "total_intensity_km_per_mol": 1959, "highest_polar_longitudinal_frequency_cm-1": 310, "lines": [{"frequency_cm-1": 82, "symmetry": "B1", "relative_intensity": null, "raman_active": true, "kinetic_energy": "Bi 72%, Zr 24%"}, {"frequency_cm-1": 84, "symmetry": "E (⊥ c)", "relative_intensity": 0, "raman_active": true, "kinetic_energy": "Bi 70%, Zr 26%"}, {"frequency_cm-1": 105, "symmetry": "E (⊥ c)", "relative_intensity": 0, "raman_active": true, "kinetic_energy": "Zr 52%, Bi 38%"}, {"frequency_cm-1": 129, "symmetry": "E (⊥ c)", "relative_intensity": 0, "raman_active": true, "kinetic_energy": "Zr 76%"}, {"frequency_cm-1": 133, "symmetry": "B2 (∥ c)", "relative_intensity": 2, "raman_active": true, "kinetic_energy": "Bi 57%, Zr 20%, Ni 19%"}, {"frequency_cm-1": 165, "symmetry": "E (⊥ c)", "relative_intensity": 17, "raman_active": true, "kinetic_energy": "Ni 67%, Zr 26%"}, {"frequency_cm-1": 168, "symmetry": "B1", "relative_intensity": null, "raman_active": true, "kinetic_energy": "Zr 62%, Bi 25%"}, {"frequency_cm-1": 175, "symmetry": "A2", "relative_intensity": null, "raman_active": false, "kinetic_energy": "Zr 86%"}, {"frequency_cm-1": 178, "symmetry": "A1", "relative_intensity": null, "raman_active": true, "kinetic_energy": "Zr 80%, Ni 20%"}, {"frequency_cm-1": 178, "symmetry": "E (⊥ c)", "relative_intensity": 6, "raman_active": true, "kinetic_energy": "Ni 85%"}, {"frequency_cm-1": 193, "symmetry": "A2", "relative_intensity": null, "raman_active": false, "kinetic_energy": "Ni 95%"}, {"frequency_cm-1": 201, "symmetry": "B2 (∥ c)", "relative_intensity": 57, "raman_active": true, "kinetic_energy": "Ni 75%, Zr 22%"}, {"frequency_cm-1": 204, "symmetry": "A1", "relative_intensity": null, "raman_active": true, "kinetic_energy": "Ni 80%, Zr 20%"}, {"frequency_cm-1": 205, "symmetry": "E (⊥ c)", "relative_intensity": 27, "raman_active": true, "kinetic_energy": "Zr 45%, Ni 31%, Bi 23%", "motion": "stretches Ni–Bi"}, {"frequency_cm-1": 215, "symmetry": "B1", "relative_intensity": null, "raman_active": true, "kinetic_energy": "Ni 96%", "motion": "stretches Ni–Bi"}, {"frequency_cm-1": 226, "symmetry": "E (⊥ c)", "relative_intensity": 90, "raman_active": true, "kinetic_energy": "Zr 57%, Ni 33%"}, {"frequency_cm-1": 230, "symmetry": "A2", "relative_intensity": null, "raman_active": false, "kinetic_energy": "Ni 91%", "motion": "stretches Ni–Bi"}, {"frequency_cm-1": 236, "symmetry": "E (⊥ c)", "relative_intensity": 100, "raman_active": true, "kinetic_energy": "Ni 48%, Zr 43%", "motion": "stretches Ni–Bi"}, {"frequency_cm-1": 236, "symmetry": "B2 (∥ c)", "relative_intensity": 72, "raman_active": true, "kinetic_energy": "Ni 82%", "motion": "stretches Ni–Bi"}, {"frequency_cm-1": 287, "symmetry": "E (⊥ c)", "relative_intensity": 13, "raman_active": true, "kinetic_energy": "Al 86%"}, {"frequency_cm-1": 296, "symmetry": "E (⊥ c)", "relative_intensity": 31, "raman_active": true, "kinetic_energy": "Al 80%, Zr 17%"}, {"frequency_cm-1": 309, "symmetry": "B2 (∥ c)", "relative_intensity": 5, "raman_active": true, "kinetic_energy": "Al 90%"}, {"frequency_cm-1": 325, "symmetry": "B1", "relative_intensity": null, "raman_active": true, "kinetic_energy": "Al 86%"}]}, "structure": {"cell": {"a": 6.09, "c": 12.172}, "sites": [["Zr", "8c", 0, 0, 0.2425], ["Ni", "8d", 0.2361, 0.25, 0.125], ["Al", "4a", 0, 0, 0], ["Bi", "4b", 0, 0, 0.5]], "relaxed_in": "r²SCAN", "starting_structure": "a calculated one from the Open Quantum Materials Database"}, "ground_state": {"method": "r²SCAN", "program": "dft", "energy_above_hull_meV_per_atom": 0, "magnetic_order": "none"}, "notes_on_the_results": {"notes": ["The second strongest line, at 226 cm⁻¹, is 90% as strong as the strongest, so a small error could make them change places.", "The Born charges, as means over directions and each element's atoms, are 2.57 for Zr, −3.65 for Ni, 1.24 for Al and 0.91 for Bi. A line's dipole needn't follow from the mean Born charges, since their principal values run from 2.02 to 3.11 for Zr."]}, "run_times": {"this_property": ["r²SCAN DFPT Γ-point phonons, permittivity and Born charges with their ground state (12 atoms, 200 k-points, further k-points of its own for the field's response): 1.8 min on 16 vCPUs (AMD EPYC)."]}}